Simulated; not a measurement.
{"material": "amorphous B₄₇N₃₀H₂₃ at 2.021 g/cm³", "family": "covalent amorphous films", "design": {"base": "B", "second": "H", "second_percent": 23, "third": "N", "third_percent": 30, "fourth": null, "fourth_percent": 0, "packing": 71}, "nominal_atomic_percent": {"B": 47.0, "H": 23.0, "N": 30.0}, "method": "Learned potentials (NEPs) cooled 6 melts of about 119 atoms (starting temperature 3600 to 3900 K) at 8 to 32 K/ps, at the design's density. Of several coolings of each, the amorphous one of lowest energy was annealed by the learned potential PET-MAD. The amorphous ones were 6 from NEP89. r²SCAN+rVV10 then relaxed each glass's atoms at 0 K. Springs hindered gas molecules from forming while it was hot, and where there is Si they also hinder any O from bonding to C or H. The density is an input. So fast a quench leaves far more dangling bonds than a real film has, and the composition may really crystallise or unmix. VASP then calculated the cells in r²SCAN+rVV10 at one k-point, without spin. A cell counts as relaxed if no force is over 0.15 eV/Å. A learned potential proposes how the ions follow a strain or a field, and directions in which it slides are pinned. That can leave one cell's modulus a fifth too high. The moduli are Voigt's averages, an upper bound. Neighbours are counted within 0.4 Å of the sum of their covalent radii but not across four-membered rings, and their means are over the atoms other than hydrogen. The mean bond length averages each kind of bond's median, and leaves out bonds to hydrogen. The formation energy is from the elements' crystals and molecules, whose runs had their own cutoff and k-meshes, with no correction. The electrons' responses are plain r²SCAN's. The spectrum is of independent electrons on a finer mesh, with the empty bands raised by HSE06's shift. The index is at 633 nm, from ε∞ in a finite field, with that spectrum's dispersion. A defect's absorption can pull a cell's index below √ε∞.", "check_against_measurements": {"summary": "Against measurements on deposited films, at their measured densities, this method's mean error, and its root-mean-square error in a change, were: Young's modulus 15% high and 31% (9 cases, and 4 with no value); index 31% high and 76% (10 cases, and 7 with no value); dielectric constant κ 4% low and 23% (13 cases, and 1 with no value). Over amorphous materials of all sorts, they were 1% high and 2% for 50 bond lengths, and 1% high and 13% for 53 coordination numbers. The index did no better than predicting no change. No formation energy or thermal conductivity was compared.", "properties": {"Young's modulus": {"bar": "missed, with an error in a change of 31%, against a bar of 22% and 143% for predicting no change", "least_change_taken_as_resolved": "37%"}, "dielectric constant κ": {"bar": "missed, with an error in a change of 23%, against a bar of 15% and 40% for predicting no change", "least_change_taken_as_resolved": "27%"}, "mean bond length": {"bar": "missed, with an error in a change of 2.7% among films, against a bar of 2% and 22% for predicting no change", "least_change_taken_as_resolved": "4%"}, "mean coordination number": {"bar": "missed, with an error in a change of 13% (15% among films), against a bar of 10% and 69% for predicting no change", "least_change_taken_as_resolved": "17%"}}, "failed": {"refractive index": "an error in a change of 76%, against a bar of 3.5% and 18% for predicting no change"}}, "density_g_per_cm3": {"mean": 2.021, "standard_error": 0.0, "cells": 6}, "youngs_modulus_gpa": {"mean": 156.128, "standard_error": 2.949, "cells": 6}, "refractive_index": {"mean": 2.094, "standard_error": 0.015, "cells": 3}, "static_dielectric_constant": {"mean": 6.012, "standard_error": 0.158, "cells": 3}, "mean_coordination": {"mean": 3.751, "standard_error": 0.037, "cells": 6}, "mean_bond_length_angstrom": {"mean": 1.559, "standard_error": 0.004, "cells": 6}, "formation_energy_ev_per_atom": {"mean": -0.58, "standard_error": 0.017, "cells": 6}, "pressure_gpa": {"mean": 3.364, "standard_error": 0.914, "cells": 6}, "reuss_lower_bound_on_youngs_modulus_gpa": 125.003, "neighbours": {"B": {"B": {"number": 1.798, "median_distance_angstrom": 1.77}, "H": {"number": 0.399, "median_distance_angstrom": 1.206}, "N": {"number": 1.89, "median_distance_angstrom": 1.459}}, "H": {"B": {"number": 0.817, "median_distance_angstrom": 1.206}, "N": {"number": 0.335, "median_distance_angstrom": 1.021}}, "N": {"B": {"number": 2.967, "median_distance_angstrom": 1.459}, "H": {"number": 0.257, "median_distance_angstrom": 1.021}}}, "notes_on_the_results": {"remarks": ["Cell 3 gave no response to a field. Its ε∞ was very uneven or far too large, as a level in the gap can make it, and is left out.", "HSE06's highest filled and lowest empty levels at Γ, which may be a defect's, lie 1.85, 2.66, 0.70, 2.48 eV apart in the cells. It puts the six levels on each side of the gap 0.77 eV further apart, on average, than r²SCAN does.", "The cells' own indices are 2.123, 2.070, 2.091.", "These cells' mean spectrum absorbs at the index's wavelength (α is about 4,000 cm⁻¹), so that figure is the real part."]}, "run_times": ["melt and quenches on learned NEPs in LAMMPS, and an anneal on PET-MAD-S 1.6, 6 runs (118 to 120 atoms): 6,393 to 8,726 s each on 4 vCPUs (AMD EPYC).", "r²SCAN+rVV10 relaxation in VASP, 6 runs (118 to 120 atoms): 464 to 936 s each on 16 vCPUs (AMD EPYC, Intel Xeon).", "r²SCAN response to a field in VASP, 4 runs (118 to 120 atoms): 754 to 1,521 s each on 16 vCPUs (AMD EPYC, Intel Xeon).", "r²SCAN+rVV10 force constants in VASP, 4 runs (118 to 120 atoms): 390 to 801 s each on 16 vCPUs (AMD EPYC, Intel Xeon).", "r²SCAN+rVV10 elastic constants in VASP, 6 runs (118 to 120 atoms): 579 to 1,251 s each on 16 vCPUs (AMD EPYC, Intel Xeon).", "HSE06 levels in VASP, 4 runs (118 to 120 atoms): 62 to 80 s each on 16 vCPUs (AMD EPYC).", "r²SCAN optical spectrum in VASP, 4 runs (118 to 120 atoms): 195 to 422 s each on 16 vCPUs (AMD EPYC, Intel Xeon).", "r²SCAN response to a field in VASP (again, by damped steps, as the Born charges had missed their sum rule) (120 atoms): 2,111 s on 16 vCPUs (Intel Xeon)."]}